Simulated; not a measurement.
{"formula": "MgAgGa3", "space_group": "P2_1/m", "property": "orbital make-up of the electronic states", "method": {"name": "r²SCAN, with Löwdin's projections of the states", "program": "our DFT code", "known_error": "In our tests on 61 crystals, our DFT code and VASP agreed within 0.05 eV on a centre and 1 point on a share nine times in ten, but another choice of orbitals often changes a share by 10 to 60% of itself, and typically moves a centre by 0.1 eV, or by 0.3 for an early metal's d and 0.7 for a metal's p."}, "notes": ["Our DFT code projects the states on free atoms' orbitals, made orthogonal by Löwdin's method, and our own script averages over energy, so counts and shares are approximate.", "A shell's centre is the mean energy of the middle 80% of its filled states, over all its element's atoms, and its marks are the means around their 10% and 90% points. Its count includes its share of the bonds, so a formally empty shell has one too.", "Energies are from the Fermi level, and states are counted down to −12 eV, or −17 for Ga 4s and Ga 4p. A shell may have gaps between its marks, so its centre is a mean and needn't be a level. Weight in a distant band can pull a mark far out, and the centre too.", "Densities of states are of both spins, and are converged to about 5%, except beside narrow peaks and in dips. Those at the Fermi level are averaged over about 0.1 eV, so beside a steep edge they take in its tail.", "The rest of the states lies in shells that aren't named, such as most elements' outer s, or in no orbital, as between the atoms. Most metals' empty p shells aren't projected on, so their neighbours' counts and shares take in part of that weight."], "caution": "The crystal's structure or ground state is in some doubt; see the notes after the results.", "values": {"filled_shells": {"Ag 4d": {"electrons_per_atom": 9.8, "centre_eV": -5.59, "lower_mark_eV": -6.5, "upper_mark_eV": -4.5}, "Ga 4s": {"electrons_per_atom": 1.2, "centre_eV": -6.2, "lower_mark_eV": -10.1, "upper_mark_eV": -1.5}, "Ga 4p": {"electrons_per_atom": 2.3, "centre_eV": -3.77, "lower_mark_eV": -8.5, "upper_mark_eV": -0.7}}, "states_at_the_fermi_level_per_eV_per_atom": 0.26, "mean_states_per_eV_per_atom_in_ranges_from_the_fermi_level": {"−1.5 to 0 eV": 0.32, "−0.3 to 0 eV": 0.28, "0 to 0.3 eV": 0.25, "0 to 1.5 eV": 0.29}, "shares_at_the_fermi_level_percent": {"Ga 4p": 63, "Ga 4s": 17, "Ag 4d": 3, "the rest": 16}, "states_at_the_fermi_level_per_eV_per_atom_of_its_element": {"Ag 4d": 0.041, "Ga 4s": 0.074, "Ga 4p": 0.27}}, "structure": {"cell": {"a": 5.401, "b": 5.404, "c": 6.361, "beta": 103.76}, "sites": [["Mg", "2e", 0.1672, 0.25, 0.1681], ["Ag", "2e", 0.6249, 0.25, 1.0003], ["Ga", "2e", 0.9001, 0.25, 0.7065], ["Ga", "4f", 0.3219, 0.0093, 0.6329]], "relaxed_in": "r²SCAN", "starting_structure": "a calculated one from the Alexandria database"}, "ground_state": {"method": "r²SCAN", "program": "our DFT code", "energy_above_hull_meV_per_atom": 53, "magnetic_order": "none"}, "notes_on_the_results": {"notes": ["Within 1.5 eV of the Fermi level the density of states, per eV and atom and averaged over about 0.1 eV, is highest (0.36) at the upper end of that range. Within 1.5 eV of the Fermi level it is lowest (0.24) at +0.10 eV.", "The remaining notes are on the crystal's structure and ground state.", "The crystal's relaxation moved far from the starting structure."]}, "run_times": {"this_property": ["Our DFT code, r²SCAN single point with density of states (10 atoms, 294 k-points, 1,716-point k-mesh for the density of states): 31 s on 16 vCPUs (AMD EPYC)."]}}